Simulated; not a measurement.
{"series": "XPS lines: interstitial H in a stack of HfO₂/SiO₂ on Si(110), by its depth at interface 3, the second interface of SiO₂ with HfO₂", "what_changes": "its depth. The atom with the hole differs too, as each member says", "about": "These values are gathered from the members' own records, and the series may have further members that aren't given here. A pair of members is compared in the methods that have both. The methods disagree on it if two put it in opposite orders, each by more than any stated margin, and it's otherwise too close to tell if one is within that margin. Signs are counted likewise. A percentage is null where the mean size is within the margin. Agreement between methods doesn't show that they're right.", "quantities": [{"quantity": "the change that the defect makes in an atom's Hf 4f binding energy, in eV, with the defect in charge +1", "methods_and_checks": ["XPS binding energies by ΔSCF in VASP 6.6.1, with plane waves to 420 eV and PAW potentials, in the screened hybrid HSE06, the meta-GGA r²SCAN and the GGA PBEsol, each self-consistent. A binding energy is the total energy with one core electron taken from one atom, less the ground state's, with the atoms held. The valence electrons relax about the hole. The hole is spherical and has no spin, and the other core electrons are frozen, so there are no multiplets, spin–orbit splittings, satellites or widths. The structures were relaxed beforehand in our DFT code's HSE06. The runs have the one k-point (¼, ¼, ¼). The electron leaves the cell, and the hole's periodic images are removed by this study's own solution of Komsa and Pasquarello's model, with the layers' calculated optical permittivities. That leaves a lone hole at its nearest interface, with the thick layer on each side going on for ever, and with any layer of under 8.5 Å between them as it is. No layer has free carriers. The defect has the lowest form that a search found near its site, from starts that were built by rule or proposed by learned potentials. It's named as it was built, and its bonds show what it became. Only a few of the added and near atoms have a hole. Most near ones were picked for a bond to an added atom or for the largest change of their potential in our DFT code, so they aren't typical. Each charge has the spin that a search for lower electronic states found in our DFT code, and keeps it with the hole. Of the charges that stayed at the defect, those given are up to three that HSE06 has lowest as the Fermi level crosses the gap of Si, with the one at its top, and the neutral one of a bare O vacancy. None under −4 was tried, and those over +4 only for some impurities and added protons. The defect's own images are removed by that model too, with static permittivities, and its cell is lined up with the clean stack at the far atoms. Each binding energy is calculated as a difference from the same line in a gas. A shift uses no measured value. The valence edge of Si is its bulk's, at the layer's middle in the clean stack, in each functional's own bands, and a crystal's includes spin–orbit coupling. Its distance from this cell's last filled level is our DFT code's, with r²SCAN's for PBEsol. A measurement from the Fermi level is higher by that level's height over the edge. Against measurements, this study's HSE06 values (r²SCAN's at metals) were off on average by 0.32 eV (28.4%) in 55 shifts of atoms at interfaces or defects (with the right sign in 50 of the 51 of 0.3 eV or more), 0.33 eV (12.1%) in 16 shifts between layers (with the right sign in 16 of the 16 of 0.3 eV or more) and 0.42 eV (42% of a typical shift of 1 eV) in 38 lines counted from another element's or from a metal's Fermi level. Our marks are 25% with nine right signs in ten for each of the first two groups, and 0.5 eV for the third. By those, the first misses. Without GeO₂'s values, whose miss led us to change Ge's PAW file, the first group was 0.29 eV (26.6%) off, and the first misses. 49 more measured values have no calculated one. A measured peak's assignment to a bonding is itself often inferred, and some were measured on another shell, as Ga's and Ge's 3d. As a test of the frozen core, HSE06's shifts between gas molecules were set against all-electron ΔSCF in PySCF: Hf 4f was, on average over 3 shifts, 0.29 eV (21%) too large. Each value is one atom's, in one small model, and atoms of one bonding differ by a few tenths of an eV in a glass. The core is frozen but for the hole."], "members": [{"member": "interstitial H, 5.2 Å into the amorphous HfO₂ from interface 3: Hf255, 3.3 Å from the defect's centre, with bonds to five O", "note": "With the defect in charge +1, 10 bonds beyond the defect's own atoms have formed or broken, so the changes include a rearrangement of the stack.", "HSE06": 0.78, "r²SCAN": 0.7, "PBEsol": 0.62}, {"member": "interstitial H, 2.4 Å into the amorphous HfO₂ from interface 3: Hf238, 2.7 Å from the defect's centre, with bonds to five O", "HSE06": 0.69, "r²SCAN": 0.64, "PBEsol": 0.58}, {"member": "interstitial H, 2.4 Å into the amorphous HfO₂ from interface 3: Hf255, 3.6 Å from the defect's centre, with bonds to five O", "HSE06": 0.08, "r²SCAN": 0.06, "PBEsol": 0.03}, {"member": "interstitial H, 1.2 Å into the amorphous HfO₂ from interface 3: Hf238, 2.5 Å from the defect's centre, with bonds to six O", "HSE06": 0.48, "r²SCAN": 0.46, "PBEsol": 0.4}, {"member": "interstitial H, 1.0 Å into the amorphous HfO₂ from interface 3: Hf285, 2.8 Å from the defect's centre, with bonds to six O", "HSE06": 0.78, "r²SCAN": 0.73, "PBEsol": 0.66}, {"member": "interstitial H, 0.2 Å into the amorphous SiO₂ from interface 3: Hf268, 5.2 Å from the defect's centre, with bonds to six O", "HSE06": 0.01, "r²SCAN": 0.01, "PBEsol": 0.0}, {"member": "interstitial H, 1.5 Å into the amorphous SiO₂ from interface 4: Hf268, 5.5 Å from the defect's centre, with bonds to six O", "HSE06": 0.13, "r²SCAN": 0.12, "PBEsol": 0.09}], "agreement": {"margin": 0.1, "all methods": {"on_each_member's_sign": {"agree": 4, "disagree": 0, "too_close_to_tell": 3}, "on_each_pair's_order": {"agree": 15, "disagree": 0, "too_close_to_tell": 6}}, "r²SCAN against HSE06": {"on_each_member's_sign": {"agree": 5, "disagree": 0, "too_close_to_tell": 2}, "on_each_pair's_order": {"agree": 16, "disagree": 0, "too_close_to_tell": 5}, "mean_difference": -0.0329, "mean_absolute_difference_as_percent_of_the_mean_size": 7.8, "mean_absolute_difference_in_changes_between_members_as_percent_of_their_mean_size": 8.2}, "PBEsol against HSE06": {"on_each_member's_sign": {"agree": 4, "disagree": 0, "too_close_to_tell": 3}, "on_each_pair's_order": {"agree": 15, "disagree": 0, "too_close_to_tell": 6}, "mean_difference": -0.0814, "mean_absolute_difference_as_percent_of_the_mean_size": 19.3, "mean_absolute_difference_in_changes_between_members_as_percent_of_their_mean_size": 15.7}}}, {"quantity": "the change that the defect makes in an atom's O 1s binding energy, in eV, with the defect in charge +1", "methods_and_checks": ["XPS binding energies by ΔSCF in VASP 6.6.1, with plane waves to 420 eV and PAW potentials, in the screened hybrid HSE06, the meta-GGA r²SCAN and the GGA PBEsol, each self-consistent. A binding energy is the total energy with one core electron taken from one atom, less the ground state's, with the atoms held. The valence electrons relax about the hole. The hole is spherical and has no spin, and the other core electrons are frozen, so there are no multiplets, spin–orbit splittings, satellites or widths. The structures were relaxed beforehand in our DFT code's HSE06. The runs have the one k-point (¼, ¼, ¼). The electron leaves the cell, and the hole's periodic images are removed by this study's own solution of Komsa and Pasquarello's model, with the layers' calculated optical permittivities. That leaves a lone hole at its nearest interface, with the thick layer on each side going on for ever, and with any layer of under 8.5 Å between them as it is. No layer has free carriers. The defect has the lowest form that a search found near its site, from starts that were built by rule or proposed by learned potentials. It's named as it was built, and its bonds show what it became. Only a few of the added and near atoms have a hole. Most near ones were picked for a bond to an added atom or for the largest change of their potential in our DFT code, so they aren't typical. Each charge has the spin that a search for lower electronic states found in our DFT code, and keeps it with the hole. Of the charges that stayed at the defect, those given are up to three that HSE06 has lowest as the Fermi level crosses the gap of Si, with the one at its top, and the neutral one of a bare O vacancy. None under −4 was tried, and those over +4 only for some impurities and added protons. The defect's own images are removed by that model too, with static permittivities, and its cell is lined up with the clean stack at the far atoms. Each binding energy is calculated as a difference from the same line in a gas, and put on an absolute scale by the measured O 1s at 539.9 eV in H₂O (as given in Huang, J. Chem. Theory Comput., 20, 7990, 2024). A shift uses no measured value. The valence edge of Si is its bulk's, at the layer's middle in the clean stack, in each functional's own bands, and a crystal's includes spin–orbit coupling. Its distance from this cell's last filled level is our DFT code's, with r²SCAN's for PBEsol. A measurement from the Fermi level is higher by that level's height over the edge. Against measurements, this study's HSE06 values (r²SCAN's at metals) were off on average by 0.32 eV (28.4%) in 55 shifts of atoms at interfaces or defects (with the right sign in 50 of the 51 of 0.3 eV or more), 0.33 eV (12.1%) in 16 shifts between layers (with the right sign in 16 of the 16 of 0.3 eV or more) and 0.42 eV (42% of a typical shift of 1 eV) in 38 lines counted from another element's or from a metal's Fermi level. Our marks are 25% with nine right signs in ten for each of the first two groups, and 0.5 eV for the third. By those, the first misses. Without GeO₂'s values, whose miss led us to change Ge's PAW file, the first group was 0.29 eV (26.6%) off, and the first misses. 49 more measured values have no calculated one. A measured peak's assignment to a bonding is itself often inferred, and some were measured on another shell, as Ga's and Ge's 3d. Of the shifts in the first two groups, O's 12 were 0.50 eV (32.1%) off. As a test of the frozen core, HSE06's shifts between gas molecules were set against all-electron ΔSCF in PySCF: O 1s was, on average over 15 shifts, 0.02 eV (1%) off. Each value is one atom's, in one small model, and atoms of one bonding differ by a few tenths of an eV in a glass. The core is frozen but for the hole."], "members": [{"member": "interstitial H, 5.2 Å into the amorphous HfO₂ from interface 3: O173, 5.2 Å from the defect's centre, with bonds to three Hf", "note": "With the defect in charge +1, 10 bonds beyond the defect's own atoms have formed or broken, so the changes include a rearrangement of the stack.", "HSE06": 1.49, "r²SCAN": 1.44, "PBEsol": 1.35}, {"member": "interstitial H, 5.2 Å into the amorphous HfO₂ from interface 3: O244, bonded to the added H, with bonds to two Hf and one H", "note": "With the defect in charge +1, 10 bonds beyond the defect's own atoms have formed or broken, so the changes include a rearrangement of the stack.", "HSE06": 1.33, "r²SCAN": 1.32}, {"member": "interstitial H, 2.4 Å into the amorphous HfO₂ from interface 3: O173, bonded to the added H, with bonds to two Hf and one H", "HSE06": 2.51, "r²SCAN": 2.46}, {"member": "interstitial H, 1.2 Å into the amorphous HfO₂ from interface 3: O156, bonded to the added H, with bonds to three Hf and one H", "HSE06": 2.63, "r²SCAN": 2.6, "PBEsol": 2.4}, {"member": "interstitial H, 1.2 Å into the amorphous HfO₂ from interface 3: O240, 3.3 Å from the defect's centre, with bonds to two Si", "HSE06": 0.35, "r²SCAN": 0.33, "PBEsol": 0.29}, {"member": "interstitial H, 1.0 Å into the amorphous HfO₂ from interface 3: O130, bonded to the added H, with bonds to two Hf and one H", "HSE06": 2.71, "r²SCAN": 2.65, "PBEsol": 2.44}, {"member": "interstitial H, 0.2 Å into the amorphous SiO₂ from interface 3: O162, bonded to the added H, with bonds to one H, one Hf and one Si", "HSE06": 2.0, "r²SCAN": 1.94, "PBEsol": 1.79}, {"member": "interstitial H, 0.2 Å into the amorphous SiO₂ from interface 3: O266, 5.8 Å from the defect's centre, with bonds to two Si", "HSE06": 0.11, "r²SCAN": 0.1, "PBEsol": 0.08}, {"member": "interstitial H, 1.5 Å into the amorphous SiO₂ from interface 3: O139, bonded to the added H, with bonds to one H, one Hf and one Si", "HSE06": 3.83, "r²SCAN": 3.76, "PBEsol": 3.55}, {"member": "interstitial H, 1.5 Å into the amorphous SiO₂ from interface 4: O110, bonded to the added H, with bonds to two Si and one H", "HSE06": 3.23, "r²SCAN": 3.13, "PBEsol": 2.91}], "agreement": {"margin": 0.1, "all methods": {"on_each_member's_sign": {"agree": 9, "disagree": 0, "too_close_to_tell": 1}, "on_each_pair's_order": {"agree": 44, "disagree": 0, "too_close_to_tell": 1}}, "r²SCAN against HSE06": {"on_each_member's_sign": {"agree": 9, "disagree": 0, "too_close_to_tell": 1}, "on_each_pair's_order": {"agree": 44, "disagree": 0, "too_close_to_tell": 1}, "mean_difference": -0.046, "mean_absolute_difference_in_changes_between_members_as_percent_of_their_mean_size": 2.4}, "PBEsol against HSE06": {"on_each_member's_sign": {"agree": 7, "disagree": 0, "too_close_to_tell": 1}, "on_each_pair's_order": {"agree": 27, "disagree": 0, "too_close_to_tell": 1}, "mean_difference": -0.193, "mean_absolute_difference_as_percent_of_the_mean_size": 9.4, "mean_absolute_difference_in_changes_between_members_as_percent_of_their_mean_size": 7.9}}}, {"quantity": "the change that the defect makes in an atom's Hf 4f binding energy, in eV, with the defect in charge −1", "methods_and_checks": ["XPS binding energies by ΔSCF in VASP 6.6.1, with plane waves to 420 eV and PAW potentials, in the screened hybrid HSE06, the meta-GGA r²SCAN and the GGA PBEsol, each self-consistent. A binding energy is the total energy with one core electron taken from one atom, less the ground state's, with the atoms held. The valence electrons relax about the hole. The hole is spherical and has no spin, and the other core electrons are frozen, so there are no multiplets, spin–orbit splittings, satellites or widths. The structures were relaxed beforehand in our DFT code's HSE06. The runs have the one k-point (¼, ¼, ¼). The electron leaves the cell, and the hole's periodic images are removed by this study's own solution of Komsa and Pasquarello's model, with the layers' calculated optical permittivities. That leaves a lone hole at its nearest interface, with the thick layer on each side going on for ever, and with any layer of under 8.5 Å between them as it is. No layer has free carriers. The defect has the lowest form that a search found near its site, from starts that were built by rule or proposed by learned potentials. It's named as it was built, and its bonds show what it became. Only a few of the added and near atoms have a hole. Most near ones were picked for a bond to an added atom or for the largest change of their potential in our DFT code, so they aren't typical. Each charge has the spin that a search for lower electronic states found in our DFT code, and keeps it with the hole. Of the charges that stayed at the defect, those given are up to three that HSE06 has lowest as the Fermi level crosses the gap of Si, with the one at its top, and the neutral one of a bare O vacancy. None under −4 was tried, and those over +4 only for some impurities and added protons. The defect's own images are removed by that model too, with static permittivities, and its cell is lined up with the clean stack at the far atoms. Each binding energy is calculated as a difference from the same line in a gas. A shift uses no measured value. The valence edge of Si is its bulk's, at the layer's middle in the clean stack, in each functional's own bands, and a crystal's includes spin–orbit coupling. Its distance from this cell's last filled level is our DFT code's, with r²SCAN's for PBEsol. A measurement from the Fermi level is higher by that level's height over the edge. Against measurements, this study's HSE06 values (r²SCAN's at metals) were off on average by 0.32 eV (28.4%) in 55 shifts of atoms at interfaces or defects (with the right sign in 50 of the 51 of 0.3 eV or more), 0.33 eV (12.1%) in 16 shifts between layers (with the right sign in 16 of the 16 of 0.3 eV or more) and 0.42 eV (42% of a typical shift of 1 eV) in 38 lines counted from another element's or from a metal's Fermi level. Our marks are 25% with nine right signs in ten for each of the first two groups, and 0.5 eV for the third. By those, the first misses. Without GeO₂'s values, whose miss led us to change Ge's PAW file, the first group was 0.29 eV (26.6%) off, and the first misses. 49 more measured values have no calculated one. A measured peak's assignment to a bonding is itself often inferred, and some were measured on another shell, as Ga's and Ge's 3d. As a test of the frozen core, HSE06's shifts between gas molecules were set against all-electron ΔSCF in PySCF: Hf 4f was, on average over 3 shifts, 0.29 eV (21%) too large. Each value is one atom's, in one small model, and atoms of one bonding differ by a few tenths of an eV in a glass. The core is frozen but for the hole."], "members": [{"member": "interstitial H, 3.7 Å into the amorphous HfO₂ from interface 3: Hf255, bonded to the added H, with bonds to five O and one H", "note": "With the defect in charge −1, 4 bonds beyond the defect's own atoms have formed or broken, so the changes include a rearrangement of the stack. Another record of it has 0.11 in PBEsol.", "HSE06": 0.1, "r²SCAN": 0.11, "PBEsol": 0.12}, {"member": "interstitial H, 3.7 Å into the amorphous HfO₂ from interface 3: Hf238, 5.2 Å from the defect's centre, with bonds to six O", "note": "With the defect in charge −1, 4 bonds beyond the defect's own atoms have formed or broken, so the changes include a rearrangement of the stack.", "r²SCAN": 0.15, "PBEsol": 0.16}, {"member": "interstitial H, 0.3 Å into the amorphous HfO₂ from interface 3: Hf238, bonded to the added H, with bonds to five O and one H", "r²SCAN": -0.98, "PBEsol": -0.9}, {"member": "interstitial H, 0.6 Å into the amorphous SiO₂ from interface 3: Hf268, bonded to the added H, with bonds to six O and one H", "note": "Another record of it has -0.67 in HSE06. Another record of it has -0.59 in PBEsol.", "HSE06": -0.66, "r²SCAN": -0.62, "PBEsol": -0.58}], "agreement": {"margin": 0.1, "all methods": {"on_each_member's_sign": {"agree": 3, "disagree": 0, "too_close_to_tell": 1}, "on_each_pair's_order": {"agree": 5, "disagree": 0, "too_close_to_tell": 1}}, "PBEsol against r²SCAN": {"on_each_member's_sign": {"agree": 4, "disagree": 0}, "on_each_pair's_order": {"agree": 5, "disagree": 0, "too_close_to_tell": 1}, "mean_difference": 0.035, "mean_absolute_difference_as_percent_of_the_mean_size": 7.5, "mean_absolute_difference_in_changes_between_members_as_percent_of_their_mean_size": 5.8}, "HSE06 against r²SCAN": {"on_each_member's_sign": {"agree": 1, "disagree": 0, "too_close_to_tell": 1}, "on_each_pair's_order": {"agree": 1, "disagree": 0}, "mean_difference": -0.025, "mean_absolute_difference_as_percent_of_the_mean_size": 6.8, "mean_absolute_difference_in_changes_between_members_as_percent_of_their_mean_size": 4.1}}}, {"quantity": "the change that the defect makes in an atom's O 1s binding energy, in eV, with the defect in charge −1", "methods_and_checks": ["XPS binding energies by ΔSCF in VASP 6.6.1, with plane waves to 420 eV and PAW potentials, in the screened hybrid HSE06, the meta-GGA r²SCAN and the GGA PBEsol, each self-consistent. A binding energy is the total energy with one core electron taken from one atom, less the ground state's, with the atoms held. The valence electrons relax about the hole. The hole is spherical and has no spin, and the other core electrons are frozen, so there are no multiplets, spin–orbit splittings, satellites or widths. The structures were relaxed beforehand in our DFT code's HSE06. The runs have the one k-point (¼, ¼, ¼). The electron leaves the cell, and the hole's periodic images are removed by this study's own solution of Komsa and Pasquarello's model, with the layers' calculated optical permittivities. That leaves a lone hole at its nearest interface, with the thick layer on each side going on for ever, and with any layer of under 8.5 Å between them as it is. No layer has free carriers. The defect has the lowest form that a search found near its site, from starts that were built by rule or proposed by learned potentials. It's named as it was built, and its bonds show what it became. Only a few of the added and near atoms have a hole. Most near ones were picked for a bond to an added atom or for the largest change of their potential in our DFT code, so they aren't typical. Each charge has the spin that a search for lower electronic states found in our DFT code, and keeps it with the hole. Of the charges that stayed at the defect, those given are up to three that HSE06 has lowest as the Fermi level crosses the gap of Si, with the one at its top, and the neutral one of a bare O vacancy. None under −4 was tried, and those over +4 only for some impurities and added protons. The defect's own images are removed by that model too, with static permittivities, and its cell is lined up with the clean stack at the far atoms. Each binding energy is calculated as a difference from the same line in a gas, and put on an absolute scale by the measured O 1s at 539.9 eV in H₂O (as given in Huang, J. Chem. Theory Comput., 20, 7990, 2024). A shift uses no measured value. The valence edge of Si is its bulk's, at the layer's middle in the clean stack, in each functional's own bands, and a crystal's includes spin–orbit coupling. Its distance from this cell's last filled level is our DFT code's, with r²SCAN's for PBEsol. A measurement from the Fermi level is higher by that level's height over the edge. Against measurements, this study's HSE06 values (r²SCAN's at metals) were off on average by 0.32 eV (28.4%) in 55 shifts of atoms at interfaces or defects (with the right sign in 50 of the 51 of 0.3 eV or more), 0.33 eV (12.1%) in 16 shifts between layers (with the right sign in 16 of the 16 of 0.3 eV or more) and 0.42 eV (42% of a typical shift of 1 eV) in 38 lines counted from another element's or from a metal's Fermi level. Our marks are 25% with nine right signs in ten for each of the first two groups, and 0.5 eV for the third. By those, the first misses. Without GeO₂'s values, whose miss led us to change Ge's PAW file, the first group was 0.29 eV (26.6%) off, and the first misses. 49 more measured values have no calculated one. A measured peak's assignment to a bonding is itself often inferred, and some were measured on another shell, as Ga's and Ge's 3d. Of the shifts in the first two groups, O's 12 were 0.50 eV (32.1%) off. As a test of the frozen core, HSE06's shifts between gas molecules were set against all-electron ΔSCF in PySCF: O 1s was, on average over 15 shifts, 0.02 eV (1%) off. Each value is one atom's, in one small model, and atoms of one bonding differ by a few tenths of an eV in a glass. The core is frozen but for the hole."], "members": [{"member": "interstitial H, 3.7 Å into the amorphous HfO₂ from interface 3: O173, 3.4 Å from the defect's centre, with bonds to two Hf", "note": "With the defect in charge −1, 4 bonds beyond the defect's own atoms have formed or broken, so the changes include a rearrangement of the stack. Another record of it has -0.07 in r²SCAN.", "HSE06": -0.08, "r²SCAN": -0.06, "PBEsol": -0.04}, {"member": "interstitial H, 3.7 Å into the amorphous HfO₂ from interface 3: O244, 2.7 Å from the defect's centre, with bonds to three Hf", "note": "With the defect in charge −1, 4 bonds beyond the defect's own atoms have formed or broken, so the changes include a rearrangement of the stack.", "HSE06": -0.16, "r²SCAN": -0.14, "PBEsol": -0.09}, {"member": "interstitial H, 0.3 Å into the amorphous HfO₂ from interface 3: O156, 2.4 Å from the defect's centre, with bonds to three Hf", "HSE06": -0.41, "r²SCAN": -0.39, "PBEsol": -0.34}, {"member": "interstitial H, 0.3 Å into the amorphous HfO₂ from interface 3: O240, 2.3 Å from the defect's centre, with bonds to two Si", "HSE06": -0.9, "r²SCAN": -0.87, "PBEsol": -0.81}, {"member": "interstitial H, 0.6 Å into the amorphous SiO₂ from interface 3: O162, 5.1 Å from the defect's centre, with bonds to one Hf and one Si", "HSE06": -0.19, "r²SCAN": -0.18, "PBEsol": -0.15}, {"member": "interstitial H, 0.6 Å into the amorphous SiO₂ from interface 3: O266, 2.3 Å from the defect's centre, with bonds to two Si", "HSE06": -0.76, "r²SCAN": -0.74, "PBEsol": -0.67}, {"member": "interstitial H, 0.6 Å into the amorphous SiO₂ from interface 3: O110, 4.4 Å from the defect's centre, with bonds to two Si", "HSE06": -0.16, "r²SCAN": -0.16, "PBEsol": -0.12}, {"member": "interstitial H, 2.3 Å into the amorphous SiO₂ from interface 3: O139, 3.3 Å from the defect's centre, with bonds to one Hf and one Si", "note": "With the defect in charge −1, the stack's own bond Si12–H120 has broken.", "HSE06": -0.22, "r²SCAN": -0.21, "PBEsol": -0.18}], "agreement": {"margin": 0.1, "all methods": {"on_each_member's_sign": {"agree": 6, "disagree": 0, "too_close_to_tell": 2}, "on_each_pair's_order": {"agree": 20, "disagree": 0, "too_close_to_tell": 8}}, "r²SCAN against HSE06": {"on_each_member's_sign": {"agree": 7, "disagree": 0, "too_close_to_tell": 1}, "on_each_pair's_order": {"agree": 20, "disagree": 0, "too_close_to_tell": 8}, "mean_difference": 0.0163, "mean_absolute_difference_as_percent_of_the_mean_size": 4.5, "mean_absolute_difference_in_changes_between_members_as_percent_of_their_mean_size": 3.0}, "PBEsol against HSE06": {"on_each_member's_sign": {"agree": 6, "disagree": 0, "too_close_to_tell": 2}, "on_each_pair's_order": {"agree": 20, "disagree": 0, "too_close_to_tell": 8}, "mean_difference": 0.06, "mean_absolute_difference_as_percent_of_the_mean_size": 16.7, "mean_absolute_difference_in_changes_between_members_as_percent_of_their_mean_size": 7.6}}}, {"quantity": "the change that the defect makes in an atom's Si 2p binding energy, in eV, with the defect in charge −1", "methods_and_checks": ["XPS binding energies by ΔSCF in VASP 6.6.1, with plane waves to 420 eV and PAW potentials, in the screened hybrid HSE06, the meta-GGA r²SCAN and the GGA PBEsol, each self-consistent. A binding energy is the total energy with one core electron taken from one atom, less the ground state's, with the atoms held. The valence electrons relax about the hole. The hole is spherical and has no spin, and the other core electrons are frozen, so there are no multiplets, spin–orbit splittings, satellites or widths. The structures were relaxed beforehand in our DFT code's HSE06. The runs have the one k-point (¼, ¼, ¼). The electron leaves the cell, and the hole's periodic images are removed by this study's own solution of Komsa and Pasquarello's model, with the layers' calculated optical permittivities. That leaves a lone hole at its nearest interface, with the thick layer on each side going on for ever, and with any layer of under 8.5 Å between them as it is. No layer has free carriers. The defect has the lowest form that a search found near its site, from starts that were built by rule or proposed by learned potentials. It's named as it was built, and its bonds show what it became. Only a few of the added and near atoms have a hole. Most near ones were picked for a bond to an added atom or for the largest change of their potential in our DFT code, so they aren't typical. Each charge has the spin that a search for lower electronic states found in our DFT code, and keeps it with the hole. Of the charges that stayed at the defect, those given are up to three that HSE06 has lowest as the Fermi level crosses the gap of Si, with the one at its top, and the neutral one of a bare O vacancy. None under −4 was tried, and those over +4 only for some impurities and added protons. The defect's own images are removed by that model too, with static permittivities, and its cell is lined up with the clean stack at the far atoms. Each binding energy is calculated as a difference from the same line in a gas, and put on an absolute scale by the measured Si 2p at 107.3 eV in SiH₄ (as given in Ozaki, arXiv:1607.05544, 2016). A shift uses no measured value. The valence edge of Si is its bulk's, at the layer's middle in the clean stack, in each functional's own bands, and a crystal's includes spin–orbit coupling. Its distance from this cell's last filled level is our DFT code's, with r²SCAN's for PBEsol. A measurement from the Fermi level is higher by that level's height over the edge. Against measurements, this study's HSE06 values (r²SCAN's at metals) were off on average by 0.32 eV (28.4%) in 55 shifts of atoms at interfaces or defects (with the right sign in 50 of the 51 of 0.3 eV or more), 0.33 eV (12.1%) in 16 shifts between layers (with the right sign in 16 of the 16 of 0.3 eV or more) and 0.42 eV (42% of a typical shift of 1 eV) in 38 lines counted from another element's or from a metal's Fermi level. Our marks are 25% with nine right signs in ten for each of the first two groups, and 0.5 eV for the third. By those, the first misses. Without GeO₂'s values, whose miss led us to change Ge's PAW file, the first group was 0.29 eV (26.6%) off, and the first misses. 49 more measured values have no calculated one. A measured peak's assignment to a bonding is itself often inferred, and some were measured on another shell, as Ga's and Ge's 3d. Of the shifts in the first two groups, Si's 36 were 0.20 eV (10.8%) off. As a test of the frozen core, HSE06's shifts between gas molecules were set against all-electron ΔSCF in PySCF: Si 2p was, on average over 5 shifts, 0.26 eV (12%) too large. Each value is one atom's, in one small model, and atoms of one bonding differ by a few tenths of an eV in a glass. The core is frozen but for the hole."], "members": [{"member": "interstitial H, 0.6 Å into the amorphous SiO₂ from interface 3: Si239, 4.4 Å from the defect's centre, with bonds to four O", "HSE06": -0.17, "r²SCAN": -0.16, "PBEsol": -0.13}, {"member": "interstitial H, 2.3 Å into the amorphous SiO₂ from interface 3: Si12, 3.8 Å from the defect's centre, with bonds to three Si", "note": "With the defect in charge −1, the stack's own bond Si12–H120 has broken.", "HSE06": -1.56, "r²SCAN": -1.53, "PBEsol": -1.33}], "agreement": {"margin": 0.1, "all methods": {"on_each_member's_sign": {"agree": 2, "disagree": 0}, "on_each_pair's_order": {"agree": 1, "disagree": 0}}, "r²SCAN against HSE06": {"on_each_member's_sign": {"agree": 2, "disagree": 0}, "on_each_pair's_order": {"agree": 1, "disagree": 0}, "mean_difference": 0.02, "mean_absolute_difference_in_changes_between_members_as_percent_of_their_mean_size": 1.4}, "PBEsol against HSE06": {"on_each_member's_sign": {"agree": 2, "disagree": 0}, "on_each_pair's_order": {"agree": 1, "disagree": 0}, "mean_difference": 0.135, "mean_absolute_difference_as_percent_of_the_mean_size": 15.6, "mean_absolute_difference_in_changes_between_members_as_percent_of_their_mean_size": 13.7}}}, {"quantity": "the change that the defect makes in an atom's Si 2p binding energy, in eV, with the defect in charge +1", "methods_and_checks": ["XPS binding energies by ΔSCF in VASP 6.6.1, with plane waves to 420 eV and PAW potentials, in the screened hybrid HSE06, the meta-GGA r²SCAN and the GGA PBEsol, each self-consistent. A binding energy is the total energy with one core electron taken from one atom, less the ground state's, with the atoms held. The valence electrons relax about the hole. The hole is spherical and has no spin, and the other core electrons are frozen, so there are no multiplets, spin–orbit splittings, satellites or widths. The structures were relaxed beforehand in our DFT code's HSE06. The runs have the one k-point (¼, ¼, ¼). The electron leaves the cell, and the hole's periodic images are removed by this study's own solution of Komsa and Pasquarello's model, with the layers' calculated optical permittivities. That leaves a lone hole at its nearest interface, with the thick layer on each side going on for ever, and with any layer of under 8.5 Å between them as it is. No layer has free carriers. The defect has the lowest form that a search found near its site, from starts that were built by rule or proposed by learned potentials. It's named as it was built, and its bonds show what it became. Only a few of the added and near atoms have a hole. Most near ones were picked for a bond to an added atom or for the largest change of their potential in our DFT code, so they aren't typical. Each charge has the spin that a search for lower electronic states found in our DFT code, and keeps it with the hole. Of the charges that stayed at the defect, those given are up to three that HSE06 has lowest as the Fermi level crosses the gap of Si, with the one at its top, and the neutral one of a bare O vacancy. None under −4 was tried, and those over +4 only for some impurities and added protons. The defect's own images are removed by that model too, with static permittivities, and its cell is lined up with the clean stack at the far atoms. Each binding energy is calculated as a difference from the same line in a gas, and put on an absolute scale by the measured Si 2p at 107.3 eV in SiH₄ (as given in Ozaki, arXiv:1607.05544, 2016). A shift uses no measured value. The valence edge of Si is its bulk's, at the layer's middle in the clean stack, in each functional's own bands, and a crystal's includes spin–orbit coupling. Its distance from this cell's last filled level is our DFT code's, with r²SCAN's for PBEsol. A measurement from the Fermi level is higher by that level's height over the edge. Against measurements, this study's HSE06 values (r²SCAN's at metals) were off on average by 0.32 eV (28.4%) in 55 shifts of atoms at interfaces or defects (with the right sign in 50 of the 51 of 0.3 eV or more), 0.33 eV (12.1%) in 16 shifts between layers (with the right sign in 16 of the 16 of 0.3 eV or more) and 0.42 eV (42% of a typical shift of 1 eV) in 38 lines counted from another element's or from a metal's Fermi level. Our marks are 25% with nine right signs in ten for each of the first two groups, and 0.5 eV for the third. By those, the first misses. Without GeO₂'s values, whose miss led us to change Ge's PAW file, the first group was 0.29 eV (26.6%) off, and the first misses. 49 more measured values have no calculated one. A measured peak's assignment to a bonding is itself often inferred, and some were measured on another shell, as Ga's and Ge's 3d. Of the shifts in the first two groups, Si's 36 were 0.20 eV (10.8%) off. As a test of the frozen core, HSE06's shifts between gas molecules were set against all-electron ΔSCF in PySCF: Si 2p was, on average over 5 shifts, 0.26 eV (12%) too large. Each value is one atom's, in one small model, and atoms of one bonding differ by a few tenths of an eV in a glass. The core is frozen but for the hole."], "members": [{"member": "interstitial H, 1.5 Å into the amorphous SiO₂ from interface 3: Si12, 5.0 Å from the defect's centre, with bonds to three Si and one H", "HSE06": 0.19, "r²SCAN": 0.18, "PBEsol": 0.15}, {"member": "interstitial H, 1.5 Å into the amorphous SiO₂ from interface 4: Si239, 2.3 Å from the defect's centre, with bonds to four O", "HSE06": 1.12, "r²SCAN": 1.07, "PBEsol": 0.96}], "agreement": {"margin": 0.1, "all methods": {"on_each_member's_sign": {"agree": 2, "disagree": 0}, "on_each_pair's_order": {"agree": 1, "disagree": 0}}, "r²SCAN against HSE06": {"on_each_member's_sign": {"agree": 2, "disagree": 0}, "on_each_pair's_order": {"agree": 1, "disagree": 0}, "mean_difference": -0.03, "mean_absolute_difference_as_percent_of_the_mean_size": 4.6, "mean_absolute_difference_in_changes_between_members_as_percent_of_their_mean_size": 4.3}, "PBEsol against HSE06": {"on_each_member's_sign": {"agree": 2, "disagree": 0}, "on_each_pair's_order": {"agree": 1, "disagree": 0}, "mean_difference": -0.1, "mean_absolute_difference_as_percent_of_the_mean_size": 15.3, "mean_absolute_difference_in_changes_between_members_as_percent_of_their_mean_size": 12.9}}}]}